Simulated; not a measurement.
{"material": "amorphous Al₀.₈Er₀.₂O₁.₅ on monolayer WSe₂", "family": "amorphous insulators on monolayer channels", "design": {"channel": "WSe2", "host": "Al", "guest": "Er", "share": 0.2, "nitrogen": 0}, "what": "one periodic stack of amorphous Al₀.₈Er₀.₂O₁.₅ and monolayer WSe₂, with two interfaces", "formula": "Al45Er11W12H8O88Se24", "method": "A stack is periodic, with one perfect trigonal prismatic sheet of 12 formula units between the two faces of a film of the insulator. The film was melted and quenched alone by the learned potential PET-MAD, with every mass set to 25 u, and four hydrogens on each face, which extra anions balance (two H₂O in an oxide). Restraints kept it within 21 Å, the anions apart, and each hydrogen on an anion near its face. That potential, with D3's dispersion, laid the sheet on the film and set the stack's height. Then r²SCAN+rVV10 relaxed its atoms for up to about eight steps at Γ, and r²SCAN at one other k-point lined up the sheet and the film's middle by the potentials at their atoms. The insulator's edges are medians over 6 cells of the glass alone, which PET-MAD quenched and r²SCAN relaxed. They are from PBE0 with 1/ε∞ of exact exchange, in one snapshot of PET-MAD's zero-point and 300 K vibrations. The sheet is cut from the 2H crystal, as r²SCAN+rVV10 relaxes that. Its edges are the free sheet's in HSE06, each moved as spin–orbit coupling moves r²SCAN's. The code is our DFT code, but for the crystal, the spin–orbit shifts and the glass's ε∞, which are VASP's.", "check_against_measurements": {"summary": "This method failed its check, against 20 barriers for holes by photoemission on MoS₂ and WS₂ of one or more layers. A change of insulator was 1.31 eV off (root mean square), where 0.5 was allowed and predicting no change gives 1.28. The values were 1.0 eV off, and the worst, one each of TiO₂ and ZnO, 2.5 eV. Three changes of channel on silica were 0.95 eV off, against 0.57. Six conduction edges by internal photoemission were from 0.4 eV too low to 1.4 eV too high. These figures are from before hydrogen was tethered to the anions in the melt. The channel's gap, which the barrier for electrons subtracts, is unchecked, as are the density, the permittivity and the bonds.", "properties": {}}, "known_limit": "Where our DFT code holds a lanthanide's 4f shell in the core, it uses pslibrary's PAW files with an added f projector. That projector was set by agreement with VASP, so a repeat in VASP isn't wholly independent.", "caveats": ["The barriers rest on the dipoles of the film's faces, which the potential and the assumed amount of hydrogen set, and the standard errors leave that out. The potential feels no long-range field, and nothing keeps a film unpolarised. So a stack's barriers are for the film's middle, between faces whose own can differ by 2 eV. An insulator that is grown on a sheet may meet it quite differently, and its screening of the sheet's gap isn't included.", "A stack has a gap if r²SCAN gives it over 0.3 eV at its one k-point. The others are averaged in, and the mean is unsound if they are the majority.", "The learned potential treated Er as Y. DFT has Er with its 4f shell in the core, so the edges leave out any 4f levels.", "By our own rule, a cell is partly crystallised if its cations' strongest Bragg peak is over half a perfect crystal's. Glassy ones have 0.15 to 0.4 of it, and some lie between.", "The hybrid's gaps of these glasses can miss those of real films by about 2 eV either way. Silica's is 9.9 eV against a measured 8.9 (Afanas'ev and Stesmans, 2000).", "The quick quench leaves defects in some films, such as molecules of water, or silicon with under four anions."], "this_stack": {"electron_barrier_ev": 1.727, "hole_barrier_ev": 3.336, "r2scan_gap_at_one_k_point_ev": 2.275}, "mean_of_all_stacks": {"electron_barrier_ev": 1.662, "hole_barrier_ev": 3.405, "percent_with_a_gap": 100.0}, "partly_crystallised": false, "strongest_bragg_peak_of_the_cations": 0.135, "closest_pair_across_without_hydrogen": {"atoms": "Se–O", "angstrom": 3.1}, "hydrogens_on_no_anion": 0, "oxygens_with_two_or_more_hydrogens": 0, "quench_ps": 13.8, "structure_from_learned_potential": {"lattice_angstrom": [[11.424, 0.0, 0.0], [-5.712, 9.894, 0.0], [0.0, 0.0, 28.447]], "sites_fractional": [["W", 0.1572, 0.6497, 0.0473], ["Se", 0.8245, 0.318, 0.988], ["Se", 0.8233, 0.3163, 0.1037], ["W", 0.3246, 0.9846, 0.0468], ["Se", 0.9915, 0.6506, 0.989], ["Se", 0.9902, 0.6502, 0.1054], ["W", 0.158, 0.1513, 0.0465], ["Se", 0.8237, 0.8172, 0.9888], ["Se", 0.8235, 0.8177, 0.1051], ["W", 0.325, 0.4842, 0.0462], ["Se", 0.9912, 0.1502, 0.9878], ["Se", 0.9909, 0.1511, 0.1048], ["W", 0.4908, 0.8172, 0.0466], ["Se", 0.1581, 0.4848, 0.9879], ["Se", 0.1582, 0.4829, 0.1047], ["W", 0.491, 0.3178, 0.0465], ["Se", 0.1575, 0.9832, 0.9886], ["Se", 0.1576, 0.9845, 0.1051], ["W", 0.6564, 0.6505, 0.0467], ["Se", 0.3246, 0.3173, 0.9877], ["Se", 0.3245, 0.3179, 0.1049], ["W", 0.8235, 0.9844, 0.0465], ["Se", 0.491, 0.6512, 0.9877], ["Se", 0.4902, 0.6506, 0.1051], ["W", 0.6562, 0.1497, 0.0461], ["Se", 0.3225, 0.8159, 0.9891], ["Se", 0.3244, 0.8177, 0.1053], ["W", 0.8238, 0.4846, 0.0466], ["Se", 0.49, 0.1505, 0.9878], ["Se", 0.4914, 0.1515, 0.1051], ["W", 0.9907, 0.8172, 0.047], ["Se", 0.6579, 0.4849, 0.988], ["Se", 0.6573, 0.4844, 0.1051], ["W", 0.9917, 0.317, 0.046], ["Se", 0.6567, 0.9835, 0.9878], ["Se", 0.6572, 0.9845, 0.1049], ["O", 0.1008, 0.8642, 0.4342], ["Er", 0.7364, 0.2468, 0.7879], ["O", 0.2792, 0.0127, 0.3659], ["Al", 0.4497, 0.1473, 0.3678], ["O", 0.3549, 0.8706, 0.4293], ["O", 0.6423, 0.7914, 0.5423], ["O", 0.1763, 0.7031, 0.6176], ["O", 0.611, 0.1575, 0.575], ["O", 0.5991, 0.1779, 0.3371], ["O", 0.4065, 0.9371, 0.8889], ["Al", 0.414, 0.0671, 0.8412], ["Al", 0.5451, 0.6397, 0.412], ["O", 0.1019, 0.7635, 0.5342], ["O", 0.9394, 0.6041, 0.6654], ["Al", 0.4129, 0.1312, 0.7368], ["Er", 0.9456, 0.3937, 0.6749], ["O", 0.5832, 0.1687, 0.7324], ["O", 0.665, 0.7137, 0.4568], ["Al", 0.8423, 0.5646, 0.7177], ["O", 0.3935, 0.8207, 0.5465], ["O", 0.3887, 0.4107, 0.2968], ["Al", 0.3363, 0.801, 0.8427], ["O", 0.0293, 0.9309, 0.713], ["O", 0.2187, 0.4904, 0.3421], ["Er", 0.9118, 0.6492, 0.5881], ["Er", 0.5979, 0.5559, 0.516], ["Al", 0.8087, 0.426, 0.4875], ["O", 0.0514, 0.924, 0.813], ["Al", 0.1451, 0.6018, 0.3436], ["O", 0.4093, 0.5553, 0.5405], ["Al", 0.3617, 0.6093, 0.7979], ["O", 0.2089, 0.4605, 0.7779], ["O", 0.7455, 0.3259, 0.6402], ["Al", 0.312, 0.267, 0.6587], ["O", 0.9219, 0.0368, 0.5953], ["O", 0.8618, 0.0274, 0.6963], ["Al", 0.6424, 0.6772, 0.7416], ["Al", 0.211, 0.4195, 0.717], ["O", 0.0347, 0.8569, 0.6182], ["O", 0.786, 0.8288, 0.7653], ["Al", 0.7632, 0.8423, 0.4975], ["O", 0.2596, 0.1555, 0.4511], ["Er", 0.9332, 0.1584, 0.3303], ["O", 0.0795, 0.3109, 0.274], ["O", 0.8177, 0.1091, 0.7849], ["O", 0.158, 0.7483, 0.8455], ["Al", 0.2846, 0.6629, 0.6477], ["Al", 0.7796, 0.282, 0.5822], ["Al", 0.7547, 0.9673, 0.7482], ["O", 0.65, 0.4206, 0.29], ["O", 0.0449, 0.2761, 0.7147], ["O", 0.3607, 0.9777, 0.5995], ["Al", 0.7592, 0.1247, 0.489], ["Er", 0.5597, 0.5448, 0.6464], ["O", 0.153, 0.2025, 0.8514], ["O", 0.9804, 0.7931, 0.9017], ["O", 0.8931, 0.2293, 0.6229], ["O", 0.0664, 0.4994, 0.3989], ["O", 0.4778, 0.4695, 0.4412], ["O", 0.3755, 0.623, 0.4156], ["Al", 0.7553, 0.9685, 0.4041], ["O", 0.3793, 0.7958, 0.6862], ["Al", 0.3219, 0.3321, 0.4568], ["O", 0.986, 0.4455, 0.2002], ["Er", 0.1278, 0.8283, 0.6795], ["Al", 0.9808, 0.2068, 0.5736], ["O", 0.615, 0.5703, 0.3697], ["O", 0.5834, 0.9054, 0.7346], ["O", 0.6892, 0.5623, 0.7162], ["O", 0.4296, 0.9491, 0.804], ["Al", 0.5453, 0.8283, 0.6733], ["O", 0.9448, 0.3807, 0.8217], ["O", 0.5899, 0.8334, 0.3912], ["O", 0.2929, 0.7134, 0.7737], ["O", 0.2929, 0.7617, 0.3524], ["O", 0.1739, 0.5227, 0.6806], ["Al", 0.8162, 0.0513, 0.6396], ["O", 0.1873, 0.3468, 0.4388], ["Al", 0.3089, 0.3878, 0.5612], ["O", 0.5353, 0.146, 0.42], ["O", 0.483, 0.3141, 0.3721], ["Al", 0.656, 0.2761, 0.2859], ["Al", 0.2107, 0.4791, 0.4056], ["O", 0.6409, 0.98, 0.6407], ["Al", 0.4802, 0.0111, 0.5506], ["O", 0.6212, 0.7312, 0.6852], ["Er", 0.0664, 0.5804, 0.7934], ["O", 0.6944, 0.5818, 0.5878], ["Al", 0.0677, 0.0172, 0.6027], ["Al", 0.4563, 0.0184, 0.4609], ["Al", 0.7083, 0.2365, 0.3976], ["O", 0.9621, 0.6945, 0.7563], ["O", 0.5874, 0.2036, 0.8498], ["O", 0.6642, 0.4352, 0.4721], ["O", 0.6118, 0.1809, 0.2343], ["O", 0.1415, 0.136, 0.653], ["Al", 0.9432, 0.5515, 0.4028], ["O", 0.5834, 0.021, 0.4961], ["Al", 0.5345, 0.4401, 0.3237], ["O", 0.9347, 0.5888, 0.4624], ["O", 0.4089, 0.203, 0.6819], ["Al", 0.2845, 0.1319, 0.5121], ["O", 0.1417, 0.3318, 0.5687], ["O", 0.7708, 0.4206, 0.39], ["Al", 0.1084, 0.8654, 0.8612], ["O", 0.3644, 0.3161, 0.5167], ["O", 0.3677, 0.155, 0.7931], ["Al", 0.6104, 0.4394, 0.4123], ["O", 0.8274, 0.2673, 0.2777], ["O", 0.0515, 0.6899, 0.3653], ["O", 0.3638, 0.6681, 0.8541], ["Al", 0.2438, 0.8188, 0.5711], ["O", 0.8818, 0.7874, 0.5096], ["Er", 0.1153, 0.0505, 0.3965], ["O", 0.2527, 0.0304, 0.8642], ["O", 0.7794, 0.1303, 0.3843], ["O", 0.1364, 0.21, 0.3463], ["Al", 0.0119, 0.7647, 0.484], ["Al", 0.4164, 0.7839, 0.3945], ["Al", 0.4061, 0.8732, 0.7456], ["Al", 0.2267, 0.3599, 0.3108], ["O", 0.3426, 0.4067, 0.6933], ["Al", 0.9962, 0.3929, 0.2546], ["O", 0.8517, 0.2003, 0.5388], ["Al", 0.4734, 0.7243, 0.5595], ["Al", 0.0455, 0.1005, 0.7082], ["O", 0.7865, 0.2742, 0.4585], ["O", 0.1295, 0.1491, 0.7638], ["O", 0.8646, 0.4311, 0.7403], ["O", 0.8961, 0.9835, 0.3732], ["Er", 0.5474, 0.1327, 0.6502], ["O", 0.1585, 0.0762, 0.5521], ["Al", 0.1959, 0.1, 0.813], ["O", 0.8415, 0.4357, 0.5485], ["O", 0.3785, 0.0485, 0.5088], ["O", 0.7983, 0.9977, 0.4662], ["O", 0.3927, 0.3634, 0.6087], ["O", 0.439, 0.6861, 0.6216], ["Er", 0.0366, 0.258, 0.8009], ["O", 0.317, 0.9571, 0.7222], ["Al", 0.2077, 0.8418, 0.3902], ["Al", 0.9517, 0.8447, 0.7643], ["O", 0.5004, 0.6138, 0.7745], ["O", 0.0451, 0.5406, 0.2903], ["H", 0.5757, 0.2008, 0.2069], ["H", 0.997, 0.588, 0.2834], ["H", 0.7733, 0.2119, 0.2503], ["H", 0.9347, 0.3873, 0.1747], ["H", 0.1761, 0.2075, 0.8841], ["H", 0.4879, 0.9466, 0.9026], ["H", 0.9222, 0.83, 0.906], ["H", 0.6184, 0.2314, 0.8815]]}, "structure_after_r2scan": {"lattice_angstrom": [[11.424, 0.0, 0.0], [-5.712, 9.894, 0.0], [0.0, 0.0, 28.447]], "sites_fractional": [["W", 0.1329, 0.6192, 0.0432], ["Se", 0.8004, 0.2873, 0.9842], ["Se", 0.8005, 0.2867, 0.101], ["W", 0.3007, 0.9536, 0.0431], ["Se", 0.9674, 0.6204, 0.9842], ["Se", 0.967, 0.6203, 0.102], ["W", 0.1339, 0.1201, 0.043], ["Se", 0.8004, 0.7868, 0.9847], ["Se", 0.8002, 0.7871, 0.1015], ["W", 0.3008, 0.454, 0.0424], ["Se", 0.9675, 0.12, 0.984], ["Se", 0.9672, 0.1204, 0.1015], ["W", 0.4665, 0.7862, 0.0428], ["Se", 0.1339, 0.454, 0.9837], ["Se", 0.1349, 0.4531, 0.1014], ["W", 0.4675, 0.2872, 0.0429], ["Se", 0.1344, 0.9534, 0.9846], ["Se", 0.1339, 0.9536, 0.1018], ["W", 0.6329, 0.62, 0.0429], ["Se", 0.3005, 0.2865, 0.984], ["Se", 0.3007, 0.2875, 0.1014], ["W", 0.8003, 0.954, 0.0428], ["Se", 0.4672, 0.6206, 0.9837], ["Se", 0.4665, 0.6199, 0.1015], ["W", 0.633, 0.1198, 0.0428], ["Se", 0.2986, 0.7855, 0.9845], ["Se", 0.3001, 0.7862, 0.1017], ["W", 0.8009, 0.4546, 0.043], ["Se", 0.4666, 0.1205, 0.9842], ["Se", 0.4673, 0.1206, 0.1017], ["W", 0.9675, 0.7867, 0.043], ["Se", 0.6341, 0.454, 0.9841], ["Se", 0.6337, 0.4539, 0.1017], ["W", 0.9681, 0.2871, 0.0426], ["Se", 0.633, 0.9533, 0.9841], ["Se", 0.6332, 0.9532, 0.1014], ["O", 0.1092, 0.8723, 0.4354], ["Er", 0.7425, 0.2536, 0.7869], ["O", 0.2864, 0.0212, 0.3669], ["Al", 0.4562, 0.1573, 0.3699], ["O", 0.3637, 0.8804, 0.4301], ["O", 0.6482, 0.7989, 0.5443], ["O", 0.1823, 0.7141, 0.6196], ["O", 0.6167, 0.1684, 0.5759], ["O", 0.6061, 0.1862, 0.3404], ["O", 0.4077, 0.9408, 0.8878], ["Al", 0.4155, 0.0713, 0.8405], ["Al", 0.5523, 0.6487, 0.4141], ["O", 0.1067, 0.7703, 0.5361], ["O", 0.942, 0.6079, 0.6637], ["Al", 0.4161, 0.1349, 0.7365], ["Er", 0.9497, 0.3996, 0.6759], ["O", 0.5865, 0.1709, 0.7323], ["O", 0.6702, 0.7205, 0.4595], ["Al", 0.8444, 0.5682, 0.7158], ["O", 0.3991, 0.8294, 0.5483], ["O", 0.403, 0.4258, 0.2977], ["Al", 0.3369, 0.805, 0.8416], ["O", 0.033, 0.9374, 0.7119], ["O", 0.2297, 0.4999, 0.3443], ["Er", 0.9175, 0.6582, 0.589], ["Er", 0.6043, 0.5658, 0.5178], ["Al", 0.816, 0.4371, 0.4899], ["O", 0.054, 0.9279, 0.8115], ["Al", 0.1536, 0.6097, 0.3438], ["O", 0.417, 0.5639, 0.5403], ["Al", 0.3654, 0.6146, 0.7975], ["O", 0.2107, 0.466, 0.7784], ["O", 0.7491, 0.3293, 0.6426], ["Al", 0.3192, 0.2768, 0.6595], ["O", 0.9277, 0.0453, 0.5966], ["O", 0.8656, 0.0349, 0.6968], ["Al", 0.646, 0.6839, 0.7406], ["Al", 0.2128, 0.4265, 0.7174], ["O", 0.0411, 0.8635, 0.6192], ["O", 0.7896, 0.8344, 0.7648], ["Al", 0.7697, 0.8503, 0.4998], ["O", 0.2609, 0.1641, 0.4525], ["Er", 0.9582, 0.191, 0.3411], ["O", 0.0898, 0.3161, 0.2788], ["O", 0.8224, 0.1176, 0.7848], ["O", 0.1578, 0.7492, 0.8434], ["Al", 0.2887, 0.6695, 0.6485], ["Al", 0.7854, 0.2913, 0.5841], ["Al", 0.7591, 0.9746, 0.7488], ["O", 0.6599, 0.4278, 0.2923], ["O", 0.0461, 0.2844, 0.7153], ["O", 0.3688, 0.9885, 0.6009], ["Al", 0.7653, 0.1337, 0.4908], ["Er", 0.5668, 0.5548, 0.646], ["O", 0.1505, 0.2056, 0.8503], ["O", 0.9728, 0.787, 0.8974], ["O", 0.9003, 0.2383, 0.6242], ["O", 0.0661, 0.4981, 0.3974], ["O", 0.4826, 0.4776, 0.4431], ["O", 0.3836, 0.6342, 0.417], ["Al", 0.7649, 0.9798, 0.406], ["O", 0.3858, 0.8015, 0.6866], ["Al", 0.3257, 0.3414, 0.4589], ["O", 0.9809, 0.427, 0.2013], ["Er", 0.1257, 0.8289, 0.6809], ["Al", 0.9882, 0.2164, 0.575], ["O", 0.6234, 0.5801, 0.3721], ["O", 0.5879, 0.9108, 0.7352], ["O", 0.6927, 0.5691, 0.7142], ["O", 0.4288, 0.953, 0.8029], ["Al", 0.5514, 0.8368, 0.6739], ["O", 0.9486, 0.3868, 0.8192], ["O", 0.6003, 0.8432, 0.3925], ["O", 0.2948, 0.7172, 0.7729], ["O", 0.3009, 0.7693, 0.3537], ["O", 0.1746, 0.5315, 0.6821], ["Al", 0.82, 0.0594, 0.6403], ["O", 0.1927, 0.3621, 0.4436], ["Al", 0.3164, 0.3979, 0.5624], ["O", 0.5394, 0.1577, 0.423], ["O", 0.4903, 0.3243, 0.3737], ["Al", 0.6687, 0.2846, 0.2895], ["Al", 0.2181, 0.4898, 0.4077], ["O", 0.6448, 0.989, 0.641], ["Al", 0.4868, 0.0205, 0.5522], ["O", 0.6278, 0.7397, 0.684], ["Er", 0.0703, 0.5845, 0.7914], ["O", 0.7013, 0.5913, 0.5885], ["Al", 0.073, 0.024, 0.6041], ["Al", 0.4618, 0.0268, 0.4627], ["Al", 0.7125, 0.2459, 0.4005], ["O", 0.9686, 0.7005, 0.7533], ["O", 0.5916, 0.2074, 0.8469], ["O", 0.6728, 0.449, 0.4744], ["O", 0.6307, 0.1861, 0.2392], ["O", 0.1479, 0.1455, 0.6534], ["Al", 0.9493, 0.5585, 0.4037], ["O", 0.5893, 0.03, 0.4975], ["Al", 0.5463, 0.4511, 0.3256], ["O", 0.944, 0.5974, 0.4634], ["O", 0.4166, 0.212, 0.6819], ["Al", 0.2889, 0.1397, 0.5135], ["O", 0.1492, 0.3418, 0.5704], ["O", 0.7763, 0.4292, 0.3921], ["Al", 0.1082, 0.8667, 0.8596], ["O", 0.3703, 0.3234, 0.5182], ["O", 0.3673, 0.1575, 0.7924], ["Al", 0.6164, 0.449, 0.4147], ["O", 0.8422, 0.2788, 0.2862], ["O", 0.0607, 0.697, 0.3667], ["O", 0.3715, 0.6771, 0.8533], ["Al", 0.2494, 0.8294, 0.5732], ["O", 0.8886, 0.7948, 0.5108], ["Er", 0.1254, 0.0568, 0.3973], ["O", 0.2526, 0.0322, 0.8635], ["O", 0.7859, 0.1415, 0.3886], ["O", 0.1575, 0.2261, 0.3519], ["Al", 0.0196, 0.7732, 0.4854], ["Al", 0.4268, 0.7949, 0.3952], ["Al", 0.4087, 0.8786, 0.745], ["Al", 0.2413, 0.3703, 0.3134], ["O", 0.3453, 0.4151, 0.6937], ["Al", 0.0057, 0.3945, 0.2569], ["O", 0.8588, 0.2098, 0.5404], ["Al", 0.4786, 0.7321, 0.5605], ["Al", 0.0491, 0.1073, 0.7081], ["O", 0.7905, 0.2841, 0.4614], ["O", 0.1302, 0.1554, 0.7636], ["O", 0.8665, 0.4362, 0.7394], ["O", 0.9127, 0.006, 0.3767], ["Er", 0.552, 0.1406, 0.6509], ["O", 0.1619, 0.0825, 0.553], ["Al", 0.1965, 0.1044, 0.8126], ["O", 0.8493, 0.4472, 0.551], ["O", 0.3823, 0.0556, 0.51], ["O", 0.8034, 0.0051, 0.4685], ["O", 0.4014, 0.3753, 0.6097], ["O", 0.4416, 0.689, 0.622], ["Er", 0.0396, 0.2648, 0.8002], ["O", 0.3181, 0.9611, 0.7205], ["Al", 0.2161, 0.8495, 0.3911], ["Al", 0.9549, 0.8496, 0.7629], ["O", 0.5037, 0.6195, 0.7732], ["O", 0.0637, 0.5519, 0.2884], ["H", 0.5892, 0.1943, 0.2111], ["H", 0.0209, 0.602, 0.278], ["H", 0.7896, 0.2137, 0.2608], ["H", 0.9144, 0.3693, 0.1789], ["H", 0.172, 0.2121, 0.8832], ["H", 0.4898, 0.95, 0.9008], ["H", 0.9079, 0.8168, 0.8978], ["H", 0.6236, 0.2444, 0.8777]]}, "definitions": "The barrier for holes is the channel's valence edge less the insulator's, and that for electrons is the insulator's conduction edge less the channel's. By our own rule, the glass's valence edge passes over one filled level for every 20 anions, which in oxides usually puts it 0.2 to 0.7 eV under the highest, and with nitrogen can put it further. Its conduction edge passes over up to as many empty levels that are spread over fewer than ten atoms.", "run_times": ["r²SCAN and HSE06 on the channel in our DFT code, 2 runs (3 to 12 atoms): 24 to 45 s each on 16 vCPUs (AMD EPYC, Intel Xeon).", "melt, quench and vibrations of the glass with PET-MAD, 6 runs (115 atoms): 2,138 to 3,420 s each on 4 vCPUs (AMD EPYC).", "r²SCAN relaxation of the glass in our DFT code, 6 runs (115 atoms): 118 to 234 s each on 16 vCPUs (AMD EPYC, Intel Xeon).", "levels of the glass in our DFT code, once with HSE06 and twice with dielectric-dependent PBE0, 6 runs (115 atoms): 159 to 412 s each on 16 vCPUs (AMD EPYC, Intel Xeon).", "melt and quench of the film with PET-MAD, 16 runs (152 atoms): 2,171 to 4,158 s each on 4 vCPUs (AMD EPYC).", "relaxation of the sheet on the film with PET-MAD and D3, 16 runs (188 atoms): 579 to 1,018 s each on 4 vCPUs (AMD EPYC).", "r²SCAN+rVV10 relaxation of the stack in our DFT code, 16 runs (188 atoms): 88 to 176 s each on 16 vCPUs (AMD EPYC, Intel Xeon)."]}